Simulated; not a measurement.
{"material": "amorphous Si₅₀K₃₀P₂₀ oxide", "nominal_atomic_percent": {"K": 11.32, "O": 62.26, "P": 7.55, "Si": 18.87}, "how_its_cells_were_made": "The learned potential PET-MAD-S 1.6 cooled 6 melts of about 100 atoms (starting temperature 3200 to 4400 K) at 70 to 97 K/ps, with its pressure corrected to DFT's, to 45% of their starting temperature, and then to 300 K in a few ps. VASP, in r²SCAN+rVV10 without spin, then relaxed each glass's atoms and volume at 0 K. Springs kept the hot anions from pairing. So fast a quench leaves more disorder than a real glass has, and the composition may really crystallise or unmix.", "cell": "Number 3 of 6. One cell's values scatter about the glass's.", "atoms_in_the_cell": {"K": 11, "O": 61, "P": 7, "Si": 19}, "structure": {"method": "A learned potential's quench, last relaxed in r²SCAN+rVV10 by our DFT code.", "cubic_cell_side_angstrom": 11.587, "positions_angstrom": {"K": [[5.32, 8.97, 8.81], [8.64, 10.57, 1.81], [0.43, 6.7, 4.56], [2.36, 9.76, 6.28], [4.04, 11.3, 2.19], [5.39, 8.47, 0.54], [0.03, 1.2, 9.86], [2.27, 6.41, 0.31], [9.87, 7.92, 10.16], [3.52, 1.01, 9.1], [9.87, 9.47, 7.07]], "O": [[7.07, 4.88, 4.13], [4.82, 6.28, 8.01], [2.88, 5.17, 9.36], [10.39, 6.37, 0.73], [0.4, 10.31, 8.56], [8.92, 0.94, 4.43], [9.8, 10.62, 10.71], [6.67, 2.32, 4.61], [3.23, 5.74, 3.29], [5.86, 1.06, 0.93], [4.23, 11.43, 4.74], [11.12, 4.79, 6.45], [6.82, 5.42, 6.66], [7.96, 10.06, 9.03], [10.02, 2.69, 7.78], [4.54, 4.11, 6.39], [8.99, 0.79, 9.15], [0.43, 5.22, 8.65], [7.3, 3.21, 2.19], [4.86, 7.77, 3.15], [0.45, 10.46, 1.34], [10.96, 2.35, 5.37], [11.29, 0.44, 3.43], [4.9, 3.66, 3.27], [7.31, 7.81, 3.93], [2.73, 9.07, 1.01], [5.21, 4.08, 9.32], [9.59, 5.77, 8.28], [4.99, 10.85, 7.08], [8.04, 5.56, 1.3], [2.71, 3.61, 1.91], [9.3, 3.35, 0.5], [7.66, 3.11, 8.87], [7.58, 0.04, 11.06], [7.91, 1.45, 6.82], [4.76, 6.47, 10.68], [8.42, 8.01, 0.97], [5.55, 9.3, 5.18], [5.92, 1.65, 10.06], [10.7, 1.15, 1.01], [6.31, 9.93, 2.61], [2.2, 3.27, 7.48], [2.27, 2.43, 11.02], [1.84, 10.85, 10.62], [10.19, 2.81, 2.94], [9.41, 6.77, 2.98], [2.57, 7.95, 4.6], [4.74, 6.49, 5.36], [0.81, 8.79, 10.68], [8.84, 6.48, 5.32], [5.16, 10.95, 10.7], [2.31, 5.47, 6.66], [1.63, 1.24, 1.77], [8.82, 3.87, 5.75], [11.39, 7.21, 7.17], [2.63, 9.13, 8.86], [9.62, 8.74, 4.54], [0.34, 3.43, 0.98], [6.74, 11.37, 5.29], [6.88, 3.86, 11.28], [2.62, 3.58, 4.64]], "P": [[6.02, 0.49, 11.17], [9.1, 6.74, 1.36], [1.43, 9.73, 9.49], [8.79, 7.58, 4.19], [8.59, 11.04, 9.96], [5.27, 10.81, 5.61], [10.92, 5.88, 7.67]], "Si": [[7.55, 1.16, 5.28], [1.83, 2.67, 0.9], [6.0, 8.83, 3.65], [5.21, 5.6, 6.6], [0.27, 0.37, 1.89], [4.49, 5.56, 9.46], [7.88, 3.99, 0.92], [7.87, 5.15, 5.5], [8.58, 2.02, 8.16], [3.77, 7.07, 4.15], [1.92, 4.81, 8.14], [6.41, 3.2, 9.9], [2.93, 4.0, 6.17], [10.34, 1.63, 4.05], [6.46, 3.5, 3.53], [10.25, 3.43, 6.36], [3.37, 4.14, 3.27], [10.52, 2.75, 1.34], [1.54, 9.75, 0.31]]}}, "density": {"method": "The volume that VASP's r²SCAN+rVV10 gave after the learned potential's quench.", "known_error": "It was 4% from the measured density (root mean square) in 45 oxide glasses and dense films.", "g_per_cm3": 2.3}, "thermal_conductivity": {"method": "Calculated by the harmonic theory of Allen and Feldman, in r²SCAN+rVV10 without spin, by our plane-wave PAW DFT code. That relaxed the cell's atoms again at its volume, to 0.003 eV/Å, and found its force constants by perturbation theory, at 500 eV and Γ. They were interpolated to 4×4×4 wavevectors, with the long-ranged forces of the Born charges. A mode's diffusivity sums its couplings to the others by the heat flux, and we gave that sum's delta function a Gaussian's standard deviation of 1.4 meV, which is four spacings of the lower half of the modes. The modes have Bose–Einstein statistics, and the structure is frozen at every temperature. Anharmonicity, the long free paths of sound waves, any electrons' heat and a film's interfaces are left out.", "known_error": "It usually reads low, and it failed its check on films. For about 55 bulk oxide glasses at room temperature, it gave a median 0.8 of the measured value, and 0.65 to 1.1 for eight in ten. About a quarter of those were measured as diffusivities, which we multiplied by our own heat capacities. For 19 oxide and nitride films the median was 0.8 too, but that range was 0.5 to 1.6, and it predicted the changes between one laboratory's films no better than assuming none. In–Zn and In–Ga–Zn oxides read 0.45 to 0.75, and no oxide of Hf or Zr could be checked. Other temperatures are nearly unchecked, and the cold values can be much lower still, as Si₃N₄'s was at 100 K.", "at_300_k_w_per_m_k": 0.515, "along_x_y_and_z_at_300_k_w_per_m_k": [0.583, 0.412, 0.552], "by_temperature_w_per_m_k": {"100 K": 0.315, "150 K": 0.394, "200 K": 0.447, "250 K": 0.486, "300 K": 0.515, "400 K": 0.558, "500 K": 0.585, "600 K": 0.604}}, "dielectric_response": {"method": "Perturbation theory in r²SCAN+rVV10 by our DFT code, on a shifted 2×2×2 mesh, with the ions' part from the harmonic modes at Γ. One soft mode can dominate that part in a cell.", "known_error": "These weren't themselves checked against measurements. In 356 oxide cells both constants were a median 2% above those of a method in VASP, whose static constant erred by about 25% against measured oxides. That one was 1.6 to 1.8 times too high for five of nine films with much La or Zr, and only 0.4 to 0.6 of the four highest measured constants, those of Nb₂O₅, SrTa₂O₆, LaLuO₃ and a bismuth borate.", "electronic_dielectric_constant": 2.17, "static_dielectric_constant": 5.52, "mean_born_charges_e": {"K": 1.18, "O": -1.53, "P": 3.12, "Si": 3.08}}, "run_times": ["r²SCAN+rVV10 relaxation, perturbation theory with a field and Allen–Feldman sums in our DFT code (98 atoms): 575 s on 16 vCPUs (AMD EPYC)."]}